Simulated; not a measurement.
{"formula": "Ca3LaMn2Ir2O12", "space_group": "P1", "property": "Mössbauer parameters", "of": {"nucleus": "193Ir"}, "method": {"name": "r²SCAN", "program": "our DFT code", "known_error": "In our tests its isomer shifts missed 7 measured ones by 0.12 mm/s on average, of a range of 2.5, but none was in an alloy."}, "notes": ["The parameters are for atoms at rest. They are calculated with harder PAW data than usual. Velocities are for the γ ray of 73 keV. They are calculated without the U, on the structure and in the magnetic order that r²SCAN+U gave. The splitting has the sign of eQVzz, for the ground level's tabulated quadrupole moment Q of +751 mb (Stone, IAEA, INDC(NDS)-0833, 2021). A site's number counts its element's sites in the structure's order.", "The hyperfine field rests on the calculated magnetic order, leaves out its orbital and dipolar parts, which can be as large, and isn't given as a value. It has hardly been tested at this nucleus, and may be several times off.", "The isomer shift is against Ir metal, from the density at the nucleus by a straight line that is fitted to the measured shifts of 7 sites. So few sites make the known error itself unsure, and five of them are complex ions, which we calculated in salts of our own choice. We have compared this nucleus's splitting with measurement in only one oxide, where they agreed.", "Spin–orbit coupling is left out, which can move the gradients at and beside Ir. In our tests it moved some heavy elements' by next to nothing, and Bi's in Bi₂Se₃ by over half.", "The gradients are those of the magnetic state, whose order, uneven filling of the orbitals or slight distortion can give a site a gradient or an asymmetry that the structure's symmetry forbids.", "In our repeats, our DFT code's and VASP's largest splittings of this nucleus differed by over a quarter in 8 of 34 crystals.", "The gradient at Ir depends on how its open d shell is filled, which spin–orbit coupling, left out here, can change. In our tests on four salts of Fe with nearly degenerate d orbitals, the splittings were mostly 1.6 to 3 times too large.", "The remaining notes are on the crystal's structure and ground state.", "The magnetic orders were compared without spin–orbit coupling, which is strong on Ir, and can change which is lowest.", "r²SCAN+U can choose the wrong magnetic order, or give one to a crystal that really has none."], "caution": "The crystal's structure or ground state is in some doubt; see the notes after the results.", "values": {"sites": {"Ir1": {"isomer_shift_mm_per_s": -0.82, "contact_hyperfine_field_T": null}, "Ir2": {"isomer_shift_mm_per_s": -0.72, "contact_hyperfine_field_T": null}}, "mean_isomer_shift_mm_per_s": -0.77}, "structure": {"cell": {"a": 5.449, "b": 5.614, "c": 7.624, "alpha": 90.3, "beta": 90.19, "gamma": 88.32}, "sites": [["Ca", "1a", 0, 0, 0], ["Ca", "1a", 0.0228, 0.1137, 0.4999], ["Ca", "1a", 0.4965, 0.6169, 0.5014], ["La", "1a", 0.5208, 0.513, 0.002], ["Mn", "1a", 0.0116, 0.5578, 0.7442], ["Mn", "1a", 0.5116, 0.0581, 0.2562], ["Ir", "1a", 0.0123, 0.5569, 0.2554], ["Ir", "1a", 0.5111, 0.059, 0.747], ["O", "1a", 0.0891, 0.5852, -0.0028], ["O", "1a", 0.2015, 0.8424, 0.3016], ["O", "1a", 0.2218, 0.867, 0.7043], ["O", "1a", 0.3184, 0.3543, 0.3005], ["O", "1a", 0.3131, 0.3628, 0.7043], ["O", "1a", 0.418, 0.0771, 1.0033], ["O", "1a", 0.6079, 0.0274, 0.4997], ["O", "1a", 0.7161, 0.7622, 0.792], ["O", "1a", 0.7136, 0.7671, 0.2082], ["O", "1a", 0.798, 0.2525, 0.8009], ["O", "1a", 0.8243, 0.2712, 0.2002], ["O", "1a", 0.9148, 0.5263, 0.5032]], "relaxed_in": "r²SCAN+U (U = 1.7 eV on Mn)", "starting_structure": "a calculated one from the Alexandria database"}, "ground_state": {"method": "r²SCAN+U", "program": "our DFT code", "energy_above_hull_meV_per_atom": 45, "magnetic_order": "ferrimagnetic", "kind_of_order_is_decided_in_this_method": false}, "notes_on_the_results": {"notes": ["At Ir1 the calculation gives a contact hyperfine field of +60.9 T, counted as positive along the crystal's net spin moment.", "At Ir2 the calculation gives a contact hyperfine field of +64.6 T, counted as positive along the crystal's net spin moment.", "By Löwdin's projections, Ir1's d orbitals hold 6.96 electrons, and dxy + dx²−y² − (dxz + dyz)/2 − dz² is +0.15, with z along the axis of Vzz; Ir2's d orbitals hold 6.93 electrons, and dxy + dx²−y² − (dxz + dyz)/2 − dz² is +0.07, with z along the axis of Vzz. These counts move charge from anions to cations, so they compare only between sites with like neighbours, and to about 0.03 electron. A positive imbalance makes Vzz more positive, but uneven p orbitals, which aren't counted, often outweigh it.", "The remaining notes are on the crystal's structure and ground state.", "The electrons with a U may settle in several states, and this is the lowest that a search found in this cell.", "The crystal comes out as a metal with its U, which suits insulators: a U favours moments, and an order of charges or orbitals that would open a gap can be missed.", "Spin–orbit coupling takes the ground state's density of states at the Fermi level from 0.26 to 0.32 per eV per atom."]}, "run_times": {"this_property": ["Our DFT code, r²SCAN single point, 3 runs (20 atoms, spin-polarised): from 33 s (36 k-points) to 5.5 min (392 k-points) on 16 vCPUs (AMD EPYC), summing to 11 min.", "Our DFT code, r²SCAN single point with electric field gradients (20 atoms, 810 k-points, spin-polarised, 800 eV cutoff): 11 min on 32 vCPUs (AMD EPYC).", "Our DFT code, r²SCAN single point with electric field gradients (20 atoms, 392 k-points, spin-polarised, 800 eV cutoff): 6.3 min on 16 vCPUs (AMD EPYC).", "Together these used 11 vCPU-hours."]}}